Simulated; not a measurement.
{"material": "amorphous Ge₂₈Te₄₇S₂₅", "family": "selector and phase-change alloys", "design": {"base": "Te", "second": "Ge", "second_percent": 28, "third": "S", "third_percent": 25, "fourth": null, "fourth_percent": 0}, "nominal_atomic_percent": {"Ge": 28.0, "S": 25.0, "Te": 47.0}, "method": "One cell of this glass, which learned potentials quenched from the melt and DFT then relaxed. One cell's values scatter about the glass's. The melts were cooled under a load, which was chosen to bring six trial glasses near their measured densities. So fast a quench leaves more disorder than a real glass has, and the composition may really crystallise or unmix. VASP then calculated the cells in r²SCAN+rVV10 at one k-point, without spin. A cell counts as relaxed if no force is over 0.15 eV/Å. A learned potential proposes how the ions follow a strain or a field, and directions in which it slides are pinned. That can leave one cell's modulus a fifth too high. The moduli are Voigt's averages, an upper bound. Neighbours are counted within 0.4 Å of the sum of their covalent radii but not across four-membered rings, and their means are over the atoms. The mean bond length averages each kind of bond's median. The formation energy is from the elements' crystals and molecules, whose runs had their own cutoff and k-meshes, with no correction. The electrons' responses are plain r²SCAN's. The spectrum is of independent electrons on a finer mesh, with the empty bands raised by HSE06's shift. Tauc's line is fitted where α is 100,000 to 400,000 per cm. The index is at 1550 nm, from that spectrum alone. The index leaves out the defects' absorption, below the Tauc gap or under 0.25 eV in r²SCAN. A nearly gapless cell's index can be a fifth from the others'.", "check_against_measurements": {"summary": "Against measurements on chalcogenide films and glasses, this method's mean error, and its root-mean-square error in a change, were: density 3% low and 4% (32 cases, and 1 with no value); Young's modulus 14% low and 20% (32 cases); index 7% high and 11% (18 cases); dielectric constant κ 4% high and 24% (8 cases, and 2 with no value); Tauc gap 22% low and 29% (27 cases). Over amorphous materials of all sorts, they were 1% high and 2% for 50 bond lengths, and 1% high and 13% for 53 coordination numbers. Between like materials the Tauc gap did no better than predicting no change. There were too few cases to judge dielectric constant κ. No formation energy or thermal conductivity was compared.", "properties": {"density": {"bar": "met", "least_change_taken_as_resolved": "10%"}, "Young's modulus": {"bar": "missed, with an error in a change of 20%, against a bar of 13% and 44% for predicting no change", "least_change_taken_as_resolved": "22%"}, "refractive index": {"bar": "missed, with an error in a change of 11%, against a bar of 3.5% and 22% for predicting no change", "least_change_taken_as_resolved": "13%"}, "mean bond length": {"bar": "missed, with an error in a change of 2.7% among films, against a bar of 2% and 22% for predicting no change", "least_change_taken_as_resolved": "4%"}, "mean coordination number": {"bar": "missed, with an error in a change of 13% (15% among films), against a bar of 10% and 69% for predicting no change", "least_change_taken_as_resolved": "17%"}}, "failed": {"Tauc gap, between like materials": "an error in a change of 29%, against a bar of 9% and 24% for predicting no change"}}, "atoms_in_the_cell": {"Ge": 28, "S": 25, "Te": 47}, "density_g_per_cm3": 4.611, "youngs_modulus_gpa": 21.219, "mean_coordination": 2.56, "mean_bond_length_angstrom": 2.498, "formation_energy_ev_per_atom": -0.071, "bulk_modulus_gpa": 16.122, "shear_modulus_gpa": 8.284, "failures": [], "structure_from_the_learned_potential": {"cubic_cell_side_angstrom": 14.723, "positions_angstrom": {"Ge": [[12.008, 8.624, 1.445], [1.091, 2.922, 8.538], [0.571, 8.893, 11.484], [2.045, 1.825, 3.221], [8.503, 5.036, 2.464], [7.481, 0.766, 12.857], [0.071, 9.281, 14.408], [4.978, 0.324, 0.678], [8.349, 12.403, 14.614], [4.053, 14.302, 13.242], [9.528, 10.796, 11.758], [9.893, 3.221, 14.198], [7.648, 6.899, 5.304], [8.634, 0.092, 6.168], [2.783, 12.221, 7.785], [4.96, 0.624, 5.743], [0.941, 0.049, 6.326], [6.32, 11.816, 6.362], [8.115, 3.401, 5.544], [12.297, 10.338, 10.088], [10.621, 12.674, 8.039], [2.494, 5.387, 11.141], [14.036, 14.427, 1.644], [5.924, 11.87, 0.299], [11.464, 5.792, 0.962], [3.506, 10.194, 6.611], [5.464, 11.397, 9.77], [13.711, 3.298, 7.232]], "S": [[0.819, 10.669, 12.802], [11.07, 9.047, 11.398], [7.035, 1.15, 0.287], [9.553, 10.626, 14.054], [6.922, 14.321, 4.83], [2.314, 1.281, 7.606], [5.369, 9.913, 7.916], [9.793, 1.909, 5.538], [11.554, 10.621, 7.954], [12.9, 10.286, 0.275], [7.31, 3.446, 3.462], [9.133, 5.344, 6.005], [0.668, 12.824, 7.354], [4.689, 13.488, 7.42], [10.171, 13.187, 5.9], [4.571, 12.109, 13.222], [14.288, 7.568, 12.983], [5.147, 13.211, 1.937], [8.759, 13.655, 12.808], [13.355, 6.8, 1.59], [7.826, 7.089, 3.064], [11.789, 4.414, 13.96], [14.219, 9.314, 9.564], [10.695, 4.76, 2.795], [10.318, 7.605, 0.373]], "Te": [[9.227, 8.232, 8.704], [9.193, 2.441, 11.831], [2.333, 14.172, 4.2], [3.177, 6.273, 14.617], [11.836, 3.689, 8.977], [2.835, 11.709, 10.29], [6.764, 9.689, 11.509], [9.327, 13.086, 2.222], [12.189, 7.066, 6.982], [2.964, 4.67, 8.686], [1.928, 5.728, 3.315], [13.0, 6.119, 9.483], [1.495, 14.651, 13.131], [13.196, 13.059, 3.702], [12.365, 14.258, 9.145], [6.287, 6.939, 11.35], [8.364, 12.472, 9.259], [8.85, 10.429, 2.949], [0.538, 10.953, 3.287], [14.33, 9.323, 5.42], [13.288, 1.046, 5.944], [5.873, 9.404, 1.031], [1.905, 8.133, 6.458], [12.276, 12.611, 11.366], [4.688, 10.763, 4.433], [11.252, 9.359, 3.809], [5.367, 0.722, 11.324], [7.8, 0.455, 8.606], [1.319, 13.059, 0.708], [4.594, 6.366, 3.022], [0.154, 4.562, 12.049], [7.911, 4.835, 14.71], [4.426, 8.551, 13.465], [0.457, 2.069, 10.907], [4.238, 4.393, 12.798], [6.31, 2.825, 7.277], [14.537, 2.224, 1.993], [2.852, 7.964, 10.666], [10.511, 1.325, 1.239], [7.692, 6.012, 9.056], [4.164, 2.437, 1.861], [1.781, 8.835, 1.557], [5.155, 6.4, 5.803], [8.515, 9.193, 6.175], [12.265, 14.605, 14.426], [13.922, 5.358, 5.636], [2.248, 3.631, 5.104]]}}, "structure_relaxed_by_dft": {"cubic_cell_side_angstrom": 14.706, "positions_angstrom": {"Ge": [[12.097, 8.606, 1.494], [1.038, 2.924, 8.466], [0.577, 8.924, 11.385], [2.003, 1.837, 3.158], [8.591, 5.053, 2.487], [7.531, 0.776, 12.884], [0.158, 9.269, 14.351], [4.988, 0.342, 0.711], [8.435, 12.407, 14.656], [4.069, 14.297, 13.276], [9.636, 10.875, 11.827], [9.996, 3.191, 14.235], [7.677, 6.856, 5.334], [8.548, 0.09, 6.179], [2.645, 12.17, 7.705], [4.926, 0.695, 5.632], [0.88, 0.033, 6.264], [6.118, 11.778, 6.263], [8.094, 3.38, 5.527], [12.296, 10.33, 10.048], [10.556, 12.709, 8.13], [2.511, 5.467, 10.989], [14.03, 14.294, 1.564], [6.017, 11.89, 0.282], [11.566, 5.769, 0.983], [3.324, 10.111, 6.598], [5.392, 11.45, 9.717], [13.645, 3.274, 7.16]], "S": [[0.848, 10.681, 12.73], [11.146, 9.07, 11.448], [7.053, 1.159, 0.322], [9.62, 10.613, 14.135], [6.874, 14.417, 4.734], [2.238, 1.219, 7.6], [5.265, 9.954, 7.836], [9.76, 1.888, 5.574], [11.466, 10.629, 7.974], [13.017, 10.292, 0.379], [7.353, 3.455, 3.414], [9.135, 5.287, 6.036], [0.537, 12.77, 7.227], [4.519, 13.445, 7.29], [10.12, 13.189, 5.961], [4.62, 12.105, 13.229], [14.28, 7.598, 12.896], [5.187, 13.185, 1.946], [8.918, 13.721, 12.892], [13.465, 6.788, 1.593], [7.917, 7.113, 3.11], [11.917, 4.361, 13.993], [14.23, 9.349, 9.458], [10.779, 4.737, 2.823], [10.4, 7.584, 0.412]], "Te": [[9.01, 7.819, 8.915], [9.232, 2.48, 11.854], [2.33, 14.15, 4.143], [3.198, 6.265, 14.563], [11.786, 3.779, 8.897], [2.749, 11.811, 10.235], [6.78, 9.689, 11.372], [9.246, 13.045, 2.377], [12.202, 7.128, 6.847], [2.951, 4.677, 8.553], [1.963, 5.834, 3.227], [13.015, 6.184, 9.362], [1.508, 14.566, 13.137], [13.142, 12.836, 3.582], [12.336, 14.302, 9.214], [6.155, 6.953, 11.701], [8.236, 12.419, 9.236], [8.841, 10.409, 3.123], [0.704, 11.196, 3.581], [14.145, 9.269, 5.451], [13.227, 1.026, 5.865], [6.118, 9.382, 0.945], [1.731, 8.056, 6.629], [12.311, 12.567, 11.37], [4.421, 10.669, 4.362], [11.306, 9.266, 3.879], [5.417, 0.697, 11.359], [7.58, 0.396, 8.571], [1.29, 12.848, 0.637], [4.647, 6.399, 3.014], [0.218, 4.638, 11.961], [8.034, 4.856, 14.703], [4.397, 8.641, 13.494], [0.625, 2.124, 10.902], [4.329, 4.489, 12.613], [6.196, 2.857, 7.174], [14.503, 2.139, 1.881], [2.9, 8.063, 10.59], [10.521, 1.287, 1.314], [7.147, 5.872, 9.12], [4.196, 2.462, 1.923], [1.986, 8.841, 1.417], [5.172, 6.445, 5.797], [8.552, 9.059, 6.427], [12.139, 14.437, 14.451], [13.976, 5.326, 5.577], [2.148, 3.677, 5.015]]}}, "run_times": ["melt and quench on a learned NEP in LAMMPS, and an anneal on PET-MAD-S 1.6, 6 runs (100 atoms): 782 to 1,679 s each on 4 vCPUs (AMD EPYC, Intel Xeon).", "r²SCAN+rVV10 relaxation in VASP, 6 runs (100 atoms): 668 to 4,033 s each on 16 vCPUs (AMD EPYC).", "r²SCAN response to a field in VASP, with no result, 2 runs: 8,132 to 12,681 s each on 16 vCPUs (AMD EPYC).", "r²SCAN+rVV10 elastic constants in VASP, 6 runs (100 atoms): 1,230 to 1,555 s each on 16 vCPUs (AMD EPYC, Intel Xeon).", "HSE06 levels in VASP, 4 runs (100 atoms): 163 to 272 s each on 16 vCPUs (AMD EPYC).", "r²SCAN optical spectrum in VASP, 4 runs (100 atoms): 901 to 1,140 s each on 16 vCPUs (AMD EPYC).", "r²SCAN response to a field in VASP, 2 runs (100 atoms): 3,683 to 4,173 s each on 16 vCPUs (AMD EPYC).", "r²SCAN+rVV10 force constants in VASP, 2 runs (100 atoms): 810 to 1,158 s each on 16 vCPUs (AMD EPYC)."]}